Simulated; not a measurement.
{"layers_of": "CH", "formula": "CH", "series": "Only the coverage changes.", "face": "MnP-type RhSi(011)", "about": "Part of a network of reactions for the thermal atomic layer deposition of RhSi on itself. The slab was cut from the crystal at rev-vdW-DF2's lattice (a = 5.570, b = 3.107, c = 6.393 Å), and is 7.0 Å thick, with its lowest 50% of atoms held and Si outermost. In rev-vdW-DF2 it had the lowest surface energy of 38 endings of 9 low-index faces that aren't polar, each in its smallest cell, at chemical potentials midway between those of the film's equilibria with its two neighbouring solids. In rev-vdW-DF2's tests of this slab with Cl, CO and an adatom, a finer k-mesh than the energies' moved an energy of adsorption by up to 0.02 eV (1.2%), and more held layers by 0.05 eV (3.8%), where the percentages are of those energies' mean size. The film is taken to be this form of the crystal, though it may grow in another, or be amorphous.", "method": "Plane-wave PAW DFT in our DFT code. rev-vdW-DF2 made the structures and vibrations, from starts that learned potentials proposed, and r²SCAN+rVV10, optB88-vdW and RPBE are single points on those structures. optB88-vdW is close kin to rev-vdW-DF2, so their agreement shows little. RPBE has no dispersion, so it binds large fragments too weakly, to the slab and to each other. A star marks what is adsorbed. Energies are electronic, with no zero-point energy unless they say so. PET-MAD ran with D3 dispersion. The slab is Rh48Si48, with its lowest 48 atoms held, in a cell of 1.58 nm² by 22.5 Å, with a dipole correction. Its k-mesh is 2×2 shifted for structures and 2×2 shifted for energies, which are extrapolated from a Gaussian smearing of 0.2 eV. Each energy had a search for lower electronic states. rev-vdW-DF2's also tested for a magnet, and the other methods have spin only where it found one. Each layer is the lowest that was found with every copy whole and touching the slab, and with no atom of the slab over about 1.8 Å from its site. It has to repeat with the cell, so an order that doesn't fit is missed. Copies may not come within bonding distance, of about 1.25 single bonds, except by metal, Si or B atoms, or as bare P. Nothing here tests a layer against breaking up, or against a compound of the film.", "known_errors": ["Against 9 binding energies of H, O and small molecules on Ru, Rh and Ir, derived from measurements, the mean absolute error was 0.33 eV (29% of the mean size) in rev-vdW-DF2, 0.49 (43%) in r²SCAN+rVV10, 0.33 (29%) in optB88-vdW and 0.29 (25%) in RPBE. In rev-vdW-DF2, all of them were too strong. RPBE's error is mostly that of NH₃ and two alkanes, which it binds too weakly or not at all. In rev-vdW-DF2, 7 differences between them of over 0.2 eV (0.61 on average) were 25% off, and 100% had the right sign. So rev-vdW-DF2 missed our pass mark (0.2 eV and 25%, with differences under 50% off and 85% right in sign). Trends between faces are barely tested. No measured case had a halogen, a precursor or a large ligand, or was on Mo or a compound.", "Against the 7 densest layers seen in vacuum on Ru and Rh, the mean absolute error was 0.10 of a layer (17% of the mean size) in rev-vdW-DF2, 0.14 (23%) in r²SCAN+rVV10, 0.10 (17%) in optB88-vdW and 0.08 (14%) in RPBE. Ours end where one more molecule binds by under 30 kT, partly at assumed temperatures, and Cl's and Br's were 56% and 31% too dense in rev-vdW-DF2, though slow sticking may limit the measured ones. Against 2 measured falls of binding with coverage on Ru, the mean absolute error was 0.18 eV (41% of the mean size) in rev-vdW-DF2, 0.15 (34%) in r²SCAN+rVV10, 0.18 (40%) in optB88-vdW and 0.07 (16%) in RPBE. So rev-vdW-DF2 met our pass mark (20% in the layers, and 0.2 eV and 50% in the falls). No measured case was of a large ligand, or on Mo or a compound.", "For 42 random fragments and faces, a search twice as long from another seed differed by 0.010 eV a copy on average over 216 counts (4% of their mean change with coverage), and 0.24 at worst, where no atom of the slab had moved by over 0.8 Å. Where one had, it was 0.037 eV a copy on average over 69 counts (11% of their mean change with coverage), and 0.23 at worst.", "In 54 random cases with no spin in the narrower cells, VASP's r²SCAN+rVV10 gave the changes in a copy's mean energy with coverage within 0.011 eV of this program's on average (2.4% of their mean size), and 0.05 eV at worst."], "search": "At each count the learned potential PET-MAD began 80 to 144 relaxations, of ordered and random arrangements and of changes to the lowest. Another learned potential also ranked the lowest, with short anneals. DFT relaxed up to 4 of each count, and a lower one may exist.", "reaction": "CH4(g) → CH* + 1.5 H2(g)", "how_to_read": "A further copy's energy is the mean for those added since the row before. Structures have z from the clean slab's highest atom. Distances between copies leave out H. Only the last listed copy vibrates, with everything else still, and it needn't be a typical one.", "clean_face_in_rev-vdW-DF2": {"sides_Å": [[13.22, 0.0], [-5.57, 11.98]], "repeats_of_its_smallest_cell": 4, "work_function_eV": 4.84, "highest_atoms_Å": "Si 11.71 0.80 -1.38; Si 7.02 3.80 -1.38; Si -2.37 9.79 -1.38; Si 2.32 6.80 -1.38; Si 4.75 9.46 -1.38; Si 5.62 0.48 -1.38; Si 9.45 6.47 -1.38; Si 0.93 3.47 -1.38; Rh 2.45 9.17 -0.78; Rh 3.32 0.18 -0.78; Rh 7.15 6.17 -0.78; Rh -1.38 3.18 -0.78; Rh 7.72 1.59 -0.78; Rh 3.02 4.59 -0.78; Rh 6.85 10.58 -0.78; Rh -1.67 7.58 -0.78; Rh 4.15 11.64 -0.54; Rh 5.02 2.65 -0.54; Rh 8.85 8.64 -0.54; Rh 0.33 5.65 -0.54; Rh 4.55 7.17 -0.54; Rh -0.15 10.17 -0.54; Rh 9.24 4.18 -0.54; Rh 0.72 1.18 -0.54; Si 9.94 1.96 0.00; Si 5.25 4.96 0.00; Si -4.14 10.95 0.00; Si 0.55 7.96 0.00; Si 1.85 11.34 0.00; Si 2.72 2.35 0.00; Si 6.54 8.35 0.00; Si -1.97 5.35 0.00"}, "layers": [{"copies": 1, "per_nm²": 0.6, "each_further_copy_eV": {"rev-vdW-DF2": 1.97, "r²SCAN+rVV10": 2.06, "optB88-vdW": 2.03, "RPBE": 2.29, "range": "0.32 eV, 15% of their mean size (0.09 eV without RPBE)", "signs": "agree"}, "in_rev-vdW-DF2": {"copies_by_their_bonds": {"C to 2 Rh and 2 Si": 1}, "bonds_to_the_slab_Å": {"C–Rh": "2.17 to 2.22", "C–Si": "1.90 to 1.98"}, "mean_bader_charge_e": -1.29, "work_function_eV": 4.73, "largest_move_of_a_slab_atom_Å": 0.19, "the_last_copy's_wavenumbers_cm-1": "285 415 535 636 759 3033", "structure_Å": "C 7.63 9.68 0.91; H 7.56 9.85 1.99"}}, {"copies": 4, "per_nm²": 2.5, "mean_of_all_copies_eV": {"rev-vdW-DF2": 1.9, "r²SCAN+rVV10": 2.0, "optB88-vdW": 1.92, "RPBE": 2.23}, "in_rev-vdW-DF2": {"copies_by_their_bonds": {"C to 2 Rh and 2 Si": 2, "C to 2 Rh and 1 Si": 1, "C to 1 Rh and 2 Si": 1}, "bonds_to_the_slab_Å": {"C–Rh": "2.09 to 2.29", "C–Si": "1.83 to 1.97"}, "to_the_nearest_other_copy_Å": "3.44 to 5.62", "mean_bader_charge_e": -1.28, "work_function_eV": 4.53, "largest_move_of_a_slab_atom_Å": 1.13, "the_last_copy_is_bonded": "C to 1 Rh and 2 Si", "the_last_copy's_wavenumbers_cm-1": "279 575 627 746 894 3040", "structure_Å": "C 7.60 9.67 0.88; H 7.52 9.84 1.96; C 10.48 2.75 0.83; H 10.73 3.17 1.82; C -0.85 6.69 0.92; H -0.93 6.83 2.01; C 7.64 0.86 1.26; H 6.93 1.35 1.94"}}, {"copies": 8, "per_nm²": 5.1, "mean_of_all_copies_eV": {"rev-vdW-DF2": 1.87, "r²SCAN+rVV10": 1.98, "optB88-vdW": 1.86, "RPBE": 2.23}, "in_rev-vdW-DF2": {"copies_by_their_bonds": {"C to 2 Rh and 1 Si": 3, "C to 1 Rh and 2 Si": 3, "C to 2 Rh and 2 Si": 2}, "bonds_to_the_slab_Å": {"C–Rh": "2.08 to 2.38", "C–Si": "1.79 to 1.99"}, "to_the_nearest_other_copy_Å": "3.07 to 4.38", "mean_bader_charge_e": -1.3, "work_function_eV": 4.44, "largest_move_of_a_slab_atom_Å": 1.18, "the_last_copy_is_bonded": "C to 1 Rh and 2 Si", "the_last_copy's_wavenumbers_cm-1": "273 577 633 737 891 3036", "structure_Å": "C -3.55 11.69 0.79; H -3.30 12.09 1.78; C 3.53 3.48 0.98; H 3.73 3.82 2.00; C 6.62 5.88 1.25; H 7.35 5.30 1.82; C 5.53 8.77 0.32; H 4.89 9.18 1.12; C 8.36 8.67 1.49; H 9.16 8.29 2.14; C 7.89 0.15 0.80; H 8.17 0.54 1.79; C 10.72 3.50 0.92; H 10.90 3.48 2.00; C 1.77 8.79 1.25; H 2.51 8.35 1.92"}}, {"copies": 12, "per_nm²": 7.6, "mean_of_all_copies_eV": {"rev-vdW-DF2": 1.87, "r²SCAN+rVV10": 2.0, "optB88-vdW": 1.83, "RPBE": 2.27}, "in_rev-vdW-DF2": {"copies_by_their_bonds": {"C to 1 Rh and 2 Si": 6, "C to 2 Rh and 1 Si": 4, "C to 2 Rh and 2 Si": 2}, "bonds_to_the_slab_Å": {"C–Rh": "2.03 to 2.48", "C–Si": "1.82 to 2.01"}, "to_the_nearest_other_copy_Å": "2.70 to 3.47", "mean_bader_charge_e": -1.31, "work_function_eV": 4.51, "largest_move_of_a_slab_atom_Å": 1.33, "the_last_copy_is_bonded": "C to 2 Rh and 1 Si", "the_last_copy's_wavenumbers_cm-1": "392 511 657 712 858 2997", "structure_Å": "C 1.98 8.93 1.23; H 2.72 8.36 1.80; C 3.91 5.65 0.81; H 3.34 5.95 1.69; C 8.56 8.81 1.40; H 9.35 8.43 2.06; C 11.32 2.51 1.19; H 12.20 2.20 1.76; C 3.19 3.05 0.79; H 3.41 3.44 1.79; C -3.10 11.63 1.16; H -2.37 11.23 1.88; C 6.44 -0.18 0.31; H 5.81 0.23 1.12; C 7.00 5.94 1.26; H 7.88 5.46 1.71; C 5.58 8.65 0.36; H 4.98 9.09 1.17; C 3.82 11.63 1.50; H 4.58 11.04 2.04; C -1.44 5.93 0.79; H -1.18 6.32 1.78; C 8.40 2.49 0.74; H 7.76 2.91 1.53"}}, {"copies": 16, "per_nm²": 10.1, "mean_of_all_copies_eV": {"rev-vdW-DF2": 1.95, "r²SCAN+rVV10": 2.08, "optB88-vdW": 1.93, "RPBE": 2.38}, "in_rev-vdW-DF2": {"copies_by_their_bonds": {"C to 2 Rh and 1 Si": 7, "C to 1 Rh and 2 Si": 5, "C to 2 Rh and 2 Si": 4}, "bonds_to_the_slab_Å": {"C–Rh": "2.05 to 2.45", "C–Si": "1.77 to 2.04"}, "to_the_nearest_other_copy_Å": "2.54 to 3.24", "mean_bader_charge_e": -1.27, "work_function_eV": 4.34, "largest_move_of_a_slab_atom_Å": 1.54, "the_last_copy_is_bonded": "C to 2 Rh and 2 Si", "the_last_copy's_wavenumbers_cm-1": "299 467 686 833 962 3008", "structure_Å": "C 7.01 5.92 1.29; H 7.91 5.48 1.73; C 7.88 11.32 0.72; H 7.31 11.72 1.57; C -2.20 10.98 0.93; H -2.01 11.61 1.83; C 5.64 8.73 0.35; H 5.04 9.17 1.16; C 8.44 2.64 0.75; H 7.78 2.99 1.56; C -0.21 5.30 1.54; H 0.59 4.85 2.15; C 1.33 9.67 1.20; H 1.29 8.98 2.05; C 4.05 5.61 0.76; H 3.52 5.82 1.70; C 3.83 11.87 1.60; H 4.51 11.24 2.18; C 1.49 7.21 0.26; H 2.21 6.79 0.96; C 11.44 2.54 1.14; H 12.29 2.09 1.66; C 3.36 3.17 0.89; H 3.52 3.55 1.90; C 6.40 0.31 0.38; H 5.81 0.79 1.19; C -1.23 8.48 0.93; H -2.05 8.57 1.64; C 8.66 8.53 1.51; H 9.34 7.84 2.03; C 10.27 5.56 0.32; H 9.71 6.02 1.14"}}, {"copies": 17, "per_nm²": 10.7, "mean_of_all_copies_eV": {"rev-vdW-DF2": 1.98, "r²SCAN+rVV10": 2.11, "optB88-vdW": 1.95, "RPBE": 2.41}, "in_rev-vdW-DF2": {"copies_by_their_bonds": {"C to 1 Rh and 2 Si": 7, "C to 2 Rh and 1 Si": 7, "C to 2 Rh and 2 Si": 3}, "bonds_to_the_slab_Å": {"C–Rh": "2.01 to 2.34", "C–Si": "1.80 to 2.04"}, "to_the_nearest_other_copy_Å": "2.50 to 3.21", "mean_bader_charge_e": -1.28, "work_function_eV": 4.22, "largest_move_of_a_slab_atom_Å": 1.38, "the_last_copy_is_bonded": "C to 2 Rh and 1 Si", "the_last_copy's_wavenumbers_cm-1": "384 464 640 752 964 2925", "structure_Å": "C 0.17 5.32 1.46; H 0.87 4.62 1.93; C 10.48 5.84 0.29; H 9.91 6.32 1.11; C 3.92 12.34 1.38; H 4.65 11.90 2.08; C 7.46 11.48 0.76; H 6.78 11.85 1.54; C 7.20 6.15 1.40; H 8.16 5.83 1.81; C -0.48 8.25 0.72; H -1.05 8.54 1.62; C 6.30 0.19 0.32; H 5.60 0.54 1.08; C 8.66 8.81 1.51; H 9.42 8.23 2.06; C 3.70 2.91 0.83; H 3.98 3.32 1.81; C -2.69 11.55 1.21; H -1.83 11.14 1.77; C 4.30 5.37 0.82; H 3.74 5.46 1.76; C 5.57 8.76 0.42; H 4.97 9.24 1.21; C 2.63 7.53 0.81; H 3.07 7.91 1.75; C 1.67 9.83 1.02; H 1.53 9.27 1.96; C 11.26 2.95 1.33; H 11.93 2.35 1.96; C 1.11 2.16 0.53; H 0.54 2.53 1.38; C 6.44 3.02 0.81; H 6.29 2.46 1.75"}}, {"copies": 18, "per_nm²": 11.4, "mean_of_all_copies_eV": {"rev-vdW-DF2": 2.03, "r²SCAN+rVV10": 2.16, "optB88-vdW": 2.0, "RPBE": 2.46}, "in_rev-vdW-DF2": {"copies_by_their_bonds": {"C to 2 Rh and 1 Si": 8, "C to 1 Rh and 2 Si": 7, "C to 2 Rh and 2 Si": 3}, "bonds_to_the_slab_Å": {"C–Rh": "2.00 to 2.35", "C–Si": "1.80 to 2.04"}, "to_the_nearest_other_copy_Å": "2.49 to 3.23", "mean_bader_charge_e": -1.25, "work_function_eV": 4.16, "largest_move_of_a_slab_atom_Å": 1.46, "the_last_copy_is_bonded": "C to 2 Rh and 1 Si", "the_last_copy's_wavenumbers_cm-1": "454 514 661 835 984 2927", "structure_Å": "C 7.08 6.09 1.41; H 8.02 5.73 1.84; C 10.42 5.77 0.32; H 9.84 6.25 1.13; C 11.50 2.97 1.51; H 12.32 2.58 2.11; C 4.11 12.11 1.38; H 4.77 11.46 1.98; C 6.34 0.18 0.34; H 5.63 0.46 1.12; C 3.57 2.84 0.74; H 3.79 3.27 1.73; C 4.12 5.34 0.80; H 3.52 5.41 1.71; C 8.64 8.68 1.56; H 9.36 8.05 2.11; C 0.19 5.35 1.48; H 0.85 4.64 1.98; C 1.08 1.89 0.93; H 0.51 1.79 1.85; C 7.57 11.34 0.75; H 6.92 11.69 1.56; C 1.70 9.83 0.99; H 1.55 9.29 1.93; C -0.47 8.23 0.68; H -1.04 8.53 1.58; C 5.56 8.75 0.40; H 4.95 9.22 1.18; C 2.65 7.53 0.80; H 3.08 7.92 1.74; C -2.57 11.36 1.19; H -1.70 10.94 1.71; C 8.66 2.93 0.97; H 8.27 3.44 1.86; C 6.14 3.00 0.84; H 5.95 2.46 1.78"}}, {"copies": 19, "per_nm²": 12.0, "mean_of_all_copies_eV": {"rev-vdW-DF2": 2.08, "r²SCAN+rVV10": 2.21, "optB88-vdW": 2.05, "RPBE": 2.52}, "in_rev-vdW-DF2": {"copies_by_their_bonds": {"C to 2 Rh and 1 Si": 8, "C to 1 Rh and 2 Si": 7, "C to 2 Rh and 2 Si": 4}, "bonds_to_the_slab_Å": {"C–Rh": "1.99 to 2.37", "C–Si": "1.76 to 2.01"}, "to_the_nearest_other_copy_Å": "2.48 to 3.10", "mean_bader_charge_e": -1.26, "work_function_eV": 4.22, "largest_move_of_a_slab_atom_Å": 1.51, "the_last_copy_is_bonded": "C to 2 Rh and 2 Si", "the_last_copy's_wavenumbers_cm-1": "296 446 721 777 979 3049", "structure_Å": "C 0.15 5.48 1.51; H 0.78 4.77 2.06; C -0.38 8.34 0.63; H -0.89 8.76 1.52; C 3.43 2.86 0.70; H 3.57 3.30 1.70; C 6.99 6.13 1.44; H 7.91 5.77 1.91; C 6.15 -0.06 0.45; H 5.34 0.28 1.11; C 8.37 1.15 2.18; H 7.79 1.55 3.01; C 10.59 1.03 0.23; H 11.29 0.49 0.90; C 5.95 3.07 1.09; H 5.58 2.61 2.02; C 7.66 11.26 0.65; H 7.05 11.56 1.52; C -2.57 11.38 1.19; H -1.68 11.01 1.71; C 8.69 8.64 1.53; H 9.39 8.01 2.09; C -1.80 3.15 1.70; H -0.95 2.80 2.29; C 8.59 3.38 1.11; H 8.15 3.96 1.93; C 10.33 5.81 0.30; H 9.71 6.28 1.07; C 0.96 1.87 1.03; H 0.31 1.68 1.88; C 2.64 7.59 0.78; H 3.01 7.99 1.74; C 3.99 5.39 0.80; H 3.36 5.46 1.70; C 3.02 10.16 0.82; H 3.73 9.76 1.54; C 5.67 8.77 0.30; H 5.17 9.28 1.13"}}, {"copies": 20, "per_nm²": 12.6, "mean_of_all_copies_eV": {"rev-vdW-DF2": 2.18, "r²SCAN+rVV10": 2.32, "optB88-vdW": 2.17, "RPBE": 2.63}, "in_rev-vdW-DF2": {"copies_by_their_bonds": {"C to 2 Rh and 1 Si": 9, "C to 1 Rh and 2 Si": 6, "C to 2 Rh and 2 Si": 4, "C to 3 Rh and 1 Si": 1}, "bonds_to_the_slab_Å": {"C–Rh": "2.00 to 2.40", "C–Si": "1.78 to 2.21"}, "to_the_nearest_other_copy_Å": "2.28 to 3.03", "mean_bader_charge_e": -1.21, "work_function_eV": 4.14, "largest_move_of_a_slab_atom_Å": 1.49, "the_last_copy_is_bonded": "C to 1 Rh and 2 Si", "the_last_copy's_wavenumbers_cm-1": "422 556 674 728 841 3056", "structure_Å": "C 7.50 11.43 0.73; H 6.82 11.72 1.55; C 11.10 3.58 1.13; H 11.06 2.88 1.98; C 10.78 1.29 0.17; H 11.51 0.85 0.85; C 0.49 5.40 1.61; H 1.07 4.57 2.02; C 3.46 2.91 0.75; H 3.71 3.38 1.71; C -2.76 11.63 1.38; H -1.84 11.30 1.86; C 4.01 5.47 0.81; H 3.41 5.52 1.72; C 3.36 11.80 1.73; H 3.89 11.11 2.40; C 8.57 3.10 1.47; H 8.04 3.52 2.33; C -2.65 6.13 0.56; H -3.23 6.67 1.31; C 8.53 8.86 1.75; H 9.19 8.24 2.37; C 6.03 3.24 0.90; H 5.85 2.77 1.88; C 5.56 8.88 0.39; H 4.95 9.38 1.15; C 6.28 0.72 0.17; H 5.59 0.70 1.04; C -2.28 9.03 0.16; H -2.26 9.16 1.24; C 2.81 7.73 0.86; H 3.18 8.24 1.77; C 7.00 6.26 1.50; H 7.91 5.87 1.99; C -0.33 7.99 0.69; H -0.83 8.15 1.66; C 1.15 9.84 0.86; H 1.20 9.34 1.84; C 0.80 2.14 0.91; H 0.05 2.19 1.71"}}], "denser_layers": "With 21 copies PET-MAD's relaxations left no such layer: two copies came within bonding distance (32 starts). DFT didn't try that count. So the last row is where the search ended, and a real layer may saturate before or after it.", "doubts": ["Some of these results are doubtful; see the notes after them."], "notes_on_the_results": {"doubts": ["With 4, 8, 12, 16, 17, 18, 19, 20 in the cell, atoms of the slab move by up to 1.5 Å, which the listed structures don't show. So those energies include a lifting of atoms or a rebuilding of the face, which wasn't searched for itself. They can lie several eV a cell above the lowest, so no further copy's energy is listed between such a row and the next."]}, "run_times": ["a search for a fragment's layers with the learned potential PET-MAD (144 atoms): 6,080 s on 16 vCPUs (AMD EPYC).", "anneals by molecular dynamics, and relaxations with a learned potential, and not DFT, 9 runs (98 to 136 atoms): 59 to 112 s each on one shared H100.", "relaxations with a learned potential, and not DFT, 9 runs (98 to 136 atoms): 1 s each on one shared H100.", "rev-vdW-DF2 relaxation of a slab in our DFT code, 32 runs (96 to 136 atoms): 34 to 232 s each on 16 vCPUs (AMD EPYC).", "rev-vdW-DF2 single point on a slab in our DFT code, with a search for lower electronic states, 11 runs (96 to 136 atoms): 20 to 428 s each on 16 vCPUs (AMD EPYC).", "r²SCAN+rVV10 single point on a slab in our DFT code, with a search for lower electronic states, 10 runs (96 to 136 atoms): 98 to 248 s each on 16 vCPUs (AMD EPYC).", "optB88-vdW single point on a slab in our DFT code, with a search for lower electronic states, 10 runs (96 to 136 atoms): 34 to 65 s each on 16 vCPUs (AMD EPYC).", "RPBE single point on a slab in our DFT code, with a search for lower electronic states, 10 runs (96 to 136 atoms): 19 to 48 s each on 16 vCPUs (AMD EPYC).", "rev-vdW-DF2 force constants of an adsorbate by finite differences in our DFT code, 9 runs (98 to 136 atoms): 218 to 352 s each on 16 vCPUs (AMD EPYC, Intel Xeon)."]}